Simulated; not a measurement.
{"series": "Core levels after adsorption of butanal on hydroxylated crystalline oxides", "what_changes": "the oxide", "about": "These values are gathered from the members' own records, and the series may have further members that aren't given here. A pair of members is compared in the methods that have both. The methods disagree on it if two put it in opposite orders, each by more than any stated margin, and it's otherwise too close to tell if one is within that margin. Signs are counted likewise. A percentage is null where the mean size is within the margin. Agreement between methods doesn't show that they're right.", "quantities": [{"quantity": "O 1s binding energy from the clean face's vacuum level, in eV", "methods_and_checks": ["Plane-wave PAW DFT in VASP 6.6.1, as the difference of total energies with and without a core hole, corrected on a surface for the hole's periodic images. Each functional takes the same structure, which r²SCAN+rVV10 in our DFT code relaxed, mostly from a learned potential's proposal. Each element's binding energies are tied to one measured line, so the functionals' agreement on their size shows little, and it's their changes between members that test them. The runs have a frozen core, and on our test molecules r²SCAN's 2p shifts of Al, Si, P and S were on average 6 to 7% larger than all-electron PySCF's, by up to 0.6 eV, and some metals' were off by as large a share or more. A small shift whose initial- and final-state parts nearly cancel can be off by a larger one. A member with unlike atoms of an element gives the sort that its note names. Unless the quantity names an element, that atom can be of another element from one member to the next, as the one that binds comes first. Outside metals each face has its own zero, its vacuum level, so a change of binding energy between faces includes that of their potentials, and spectra wouldn't show it as it stands. Members can differ in their site and coverage, and their own records have the known errors."], "members": [{"member": "hydroxylated α-Al₂O₃(0001), with 15.3 bridging OH per nm²", "note": "1s of O in butanal (which has no bond to the surface), bonded to C; its own record has a doubt. Its energy was slow to settle, probably as electrons drifted into a level that the hole pulls down, so every functional's value may include some or all of that transfer.", "r²SCAN": 536.69, "HSE06": 536.82, "PBEsol": 536.7}, {"member": "α-cristobalite SiO₂(101) with 4.9 single silanols per nm²", "note": "1s of O in butanal (which has no bond to the surface), bonded to C; its sort is unchecked against measurements", "r²SCAN": 538.74, "HSE06": 538.73, "PBEsol": 538.79}, {"member": "hydroxylated anatase TiO₂(001), with 4.7 terminal OH per nm²", "note": "1s of O in butanal, bonded to C, and to Ti of the surface", "r²SCAN": 536.98, "HSE06": 537.03, "PBEsol": 536.99}, {"member": "hydroxylated monoclinic ZrO₂(-111), with 4.5 bridging OH per nm²", "note": "1s of O in butanal, bonded to C, and to Zr of the surface; its sort is unchecked against measurements", "r²SCAN": 535.4, "HSE06": 535.35, "PBEsol": 535.5}, {"member": "hydroxylated monoclinic HfO₂(-111), with 2.3 terminal OH and 2.3 bridging OH per nm²", "note": "1s of O in butanal, bonded to C, and to Hf of the surface; its sort is unchecked against measurements", "r²SCAN": 535.65, "HSE06": 535.6, "PBEsol": 535.75}], "agreement": {"margin": 0.1, "all methods": {"on_each_member's_sign": {"agree": 5, "disagree": 0}, "on_each_pair's_order": {"agree": 10, "disagree": 0}}, "HSE06 against r²SCAN": {"on_each_member's_sign": {"agree": 5, "disagree": 0}, "on_each_pair's_order": {"agree": 10, "disagree": 0}, "mean_difference": 0.014, "mean_absolute_difference_as_percent_of_the_mean_size": 0.0, "mean_absolute_difference_in_changes_between_members_as_percent_of_their_mean_size": 5.7}, "PBEsol against r²SCAN": {"on_each_member's_sign": {"agree": 5, "disagree": 0}, "on_each_pair's_order": {"agree": 10, "disagree": 0}, "mean_difference": 0.054, "mean_absolute_difference_as_percent_of_the_mean_size": 0.0, "mean_absolute_difference_in_changes_between_members_as_percent_of_their_mean_size": 3.4}}}, {"quantity": "shift from free butanal's O bonded to C, in eV", "methods_and_checks": ["Plane-wave PAW DFT in VASP 6.6.1, as the difference of total energies with and without a core hole, corrected on a surface for the hole's periodic images. Each functional takes the same structure, which r²SCAN+rVV10 in our DFT code relaxed, mostly from a learned potential's proposal. Each element's binding energies are tied to one measured line, so the functionals' agreement on their size shows little, and it's their changes between members that test them. The runs have a frozen core, and on our test molecules r²SCAN's 2p shifts of Al, Si, P and S were on average 6 to 7% larger than all-electron PySCF's, by up to 0.6 eV, and some metals' were off by as large a share or more. A small shift whose initial- and final-state parts nearly cancel can be off by a larger one. A member with unlike atoms of an element gives the sort that its note names. Unless the quantity names an element, that atom can be of another element from one member to the next, as the one that binds comes first. Outside metals each face has its own zero, its vacuum level, so a change of binding energy between faces includes that of their potentials, and spectra wouldn't show it as it stands. Members can differ in their site and coverage, and their own records have the known errors."], "members": [{"member": "hydroxylated α-Al₂O₃(0001), with 15.3 bridging OH per nm²", "note": "1s of O in butanal (which has no bond to the surface), bonded to C; counted from free butanal's O bonded to C; its own record has a doubt. Its energy was slow to settle, probably as electrons drifted into a level that the hole pulls down, so every functional's value may include some or all of that transfer.", "r²SCAN": -1.51, "HSE06": -1.38, "PBEsol": -1.59}, {"member": "α-cristobalite SiO₂(101) with 4.9 single silanols per nm²", "note": "1s of O in butanal (which has no bond to the surface), bonded to C; counted from free butanal's O bonded to C; its sort is unchecked against measurements", "r²SCAN": 0.54, "HSE06": 0.53, "PBEsol": 0.5}, {"member": "hydroxylated anatase TiO₂(001), with 4.7 terminal OH per nm²", "note": "1s of O in butanal, bonded to C, and to Ti of the surface; counted from free butanal's O bonded to C", "r²SCAN": -1.22, "HSE06": -1.17, "PBEsol": -1.3}, {"member": "hydroxylated monoclinic ZrO₂(-111), with 4.5 bridging OH per nm²", "note": "1s of O in butanal, bonded to C, and to Zr of the surface; counted from free butanal's O bonded to C; its sort is unchecked against measurements", "r²SCAN": -2.8, "HSE06": -2.85, "PBEsol": -2.79}, {"member": "hydroxylated monoclinic HfO₂(-111), with 2.3 terminal OH and 2.3 bridging OH per nm²", "note": "1s of O in butanal, bonded to C, and to Hf of the surface; counted from free butanal's O bonded to C; its sort is unchecked against measurements", "r²SCAN": -2.55, "HSE06": -2.6, "PBEsol": -2.54}], "agreement": {"margin": 0.1, "all methods": {"on_each_member's_sign": {"agree": 5, "disagree": 0}, "on_each_pair's_order": {"agree": 10, "disagree": 0}}, "HSE06 against r²SCAN": {"on_each_member's_sign": {"agree": 5, "disagree": 0}, "on_each_pair's_order": {"agree": 10, "disagree": 0}, "mean_difference": 0.014, "mean_absolute_difference_as_percent_of_the_mean_size": 3.4, "mean_absolute_difference_in_changes_between_members_as_percent_of_their_mean_size": 5.7}, "PBEsol against r²SCAN": {"on_each_member's_sign": {"agree": 5, "disagree": 0}, "on_each_pair's_order": {"agree": 10, "disagree": 0}, "mean_difference": -0.036, "mean_absolute_difference_as_percent_of_the_mean_size": 2.6, "mean_absolute_difference_in_changes_between_members_as_percent_of_their_mean_size": 3.4}}}, {"quantity": "shift from free butanal's C bonded to 2 H and 2 C, in eV", "methods_and_checks": ["Plane-wave PAW DFT in VASP 6.6.1, as the difference of total energies with and without a core hole, corrected on a surface for the hole's periodic images. Each functional takes the same structure, which r²SCAN+rVV10 in our DFT code relaxed, mostly from a learned potential's proposal. Each element's binding energies are tied to one measured line, so the functionals' agreement on their size shows little, and it's their changes between members that test them. The runs have a frozen core, and on our test molecules r²SCAN's 2p shifts of Al, Si, P and S were on average 6 to 7% larger than all-electron PySCF's, by up to 0.6 eV, and some metals' were off by as large a share or more. A small shift whose initial- and final-state parts nearly cancel can be off by a larger one. A member with unlike atoms of an element gives the sort that its note names. Unless the quantity names an element, that atom can be of another element from one member to the next, as the one that binds comes first. Outside metals each face has its own zero, its vacuum level, so a change of binding energy between faces includes that of their potentials, and spectra wouldn't show it as it stands. Members can differ in their site and coverage, and their own records have the known errors."], "members": [{"member": "hydroxylated α-Al₂O₃(0001), with 15.3 bridging OH per nm²", "note": "1s of C in butanal (which has no bond to the surface), bonded to 2 H and 2 C; counted from free butanal's C bonded to 2 H and 2 C (the one at 290.87 eV in r²SCAN, 1.52 and 1.52 Å from its heavy neighbours). Of its like atoms that share a line, only the one with the hole gives the shift. They differ in the gas, so a step to another member can include a change of atom.", "r²SCAN": -0.96, "HSE06": -0.95, "PBEsol": -1.02}, {"member": "α-cristobalite SiO₂(101) with 4.9 single silanols per nm²", "note": "1s of C in butanal (which has no bond to the surface), bonded to 2 H and 2 C; the mean of 1 at -0.10 and 1 at 0.11 in r²SCAN; counted from free butanal's C bonded to 2 H and 2 C (the one at 290.87 eV in r²SCAN, 1.52 and 1.52 Å from its heavy neighbours) and free butanal's C bonded to 2 H and 2 C (the one at 291.14 eV in r²SCAN, 1.50 and 1.52 Å from its heavy neighbours); its sort is unchecked against measurements", "r²SCAN": 0.01, "HSE06": 0.0, "PBEsol": -0.05}, {"member": "hydroxylated anatase TiO₂(001), with 4.7 terminal OH per nm²", "note": "1s of C in butanal, bonded to 2 H and 2 C; counted from free butanal's C bonded to 2 H and 2 C (the one at 290.87 eV in r²SCAN, 1.52 and 1.52 Å from its heavy neighbours). Of its like atoms that share a line, only the one with the hole gives the shift. They differ in the gas, so a step to another member can include a change of atom.", "r²SCAN": -0.27, "HSE06": -0.22, "PBEsol": -0.36}, {"member": "hydroxylated monoclinic ZrO₂(-111), with 4.5 bridging OH per nm²", "note": "1s of C in butanal, bonded to 2 H and 2 C; counted from free butanal's C bonded to 2 H and 2 C (the one at 291.14 eV in r²SCAN, 1.50 and 1.52 Å from its heavy neighbours); its sort is unchecked against measurements. Of its like atoms that share a line, only the one with the hole gives the shift. They differ in the gas, so a step to another member can include a change of atom.", "r²SCAN": -1.46, "HSE06": -1.46, "PBEsol": -1.47}, {"member": "hydroxylated monoclinic HfO₂(-111), with 2.3 terminal OH and 2.3 bridging OH per nm²", "note": "1s of C in butanal, bonded to 2 H and 2 C; counted from free butanal's C bonded to 2 H and 2 C (the one at 290.87 eV in r²SCAN, 1.52 and 1.52 Å from its heavy neighbours); its sort is unchecked against measurements. Of its like atoms that share a line, only the one with the hole gives the shift. They differ in the gas, so a step to another member can include a change of atom.", "r²SCAN": -1.18, "HSE06": -1.19, "PBEsol": -1.21}], "agreement": {"margin": 0.1, "all methods": {"on_each_member's_sign": {"agree": 4, "disagree": 0, "too_close_to_tell": 1}, "on_each_pair's_order": {"agree": 10, "disagree": 0}}, "HSE06 against r²SCAN": {"on_each_member's_sign": {"agree": 4, "disagree": 0, "too_close_to_tell": 1}, "on_each_pair's_order": {"agree": 10, "disagree": 0}, "mean_difference": 0.008, "mean_absolute_difference_as_percent_of_the_mean_size": 2.1, "mean_absolute_difference_in_changes_between_members_as_percent_of_their_mean_size": 3.6}, "PBEsol against r²SCAN": {"on_each_member's_sign": {"agree": 4, "disagree": 0, "too_close_to_tell": 1}, "on_each_pair's_order": {"agree": 10, "disagree": 0}, "mean_difference": -0.05, "mean_absolute_difference_as_percent_of_the_mean_size": 6.4, "mean_absolute_difference_in_changes_between_members_as_percent_of_their_mean_size": 4.9}}}, {"quantity": "shift from free butanal's C bonded to 3 H and C, in eV", "methods_and_checks": ["Plane-wave PAW DFT in VASP 6.6.1, as the difference of total energies with and without a core hole, corrected on a surface for the hole's periodic images. Each functional takes the same structure, which r²SCAN+rVV10 in our DFT code relaxed, mostly from a learned potential's proposal. Each element's binding energies are tied to one measured line, so the functionals' agreement on their size shows little, and it's their changes between members that test them. The runs have a frozen core, and on our test molecules r²SCAN's 2p shifts of Al, Si, P and S were on average 6 to 7% larger than all-electron PySCF's, by up to 0.6 eV, and some metals' were off by as large a share or more. A small shift whose initial- and final-state parts nearly cancel can be off by a larger one. A member with unlike atoms of an element gives the sort that its note names. Unless the quantity names an element, that atom can be of another element from one member to the next, as the one that binds comes first. Outside metals each face has its own zero, its vacuum level, so a change of binding energy between faces includes that of their potentials, and spectra wouldn't show it as it stands. Members can differ in their site and coverage, and their own records have the known errors."], "members": [{"member": "hydroxylated α-Al₂O₃(0001), with 15.3 bridging OH per nm²", "note": "1s of C in butanal (which has no bond to the surface), bonded to 3 H and C; counted from free butanal's C bonded to 3 H and C", "r²SCAN": -0.98, "HSE06": -0.97, "PBEsol": -1.04}, {"member": "α-cristobalite SiO₂(101) with 4.9 single silanols per nm²", "note": "1s of C in butanal (which has no bond to the surface), bonded to 3 H and C; counted from free butanal's C bonded to 3 H and C; its sort is unchecked against measurements", "r²SCAN": -0.35, "HSE06": -0.35, "PBEsol": -0.4}, {"member": "hydroxylated anatase TiO₂(001), with 4.7 terminal OH per nm²", "note": "1s of C in butanal, bonded to 3 H and C; counted from free butanal's C bonded to 3 H and C", "r²SCAN": -0.28, "HSE06": -0.23, "PBEsol": -0.36}, {"member": "hydroxylated monoclinic ZrO₂(-111), with 4.5 bridging OH per nm²", "note": "1s of C in butanal, bonded to 3 H and C; counted from free butanal's C bonded to 3 H and C; its sort is unchecked against measurements", "r²SCAN": -0.84, "HSE06": -0.83, "PBEsol": -0.87}, {"member": "hydroxylated monoclinic HfO₂(-111), with 2.3 terminal OH and 2.3 bridging OH per nm²", "note": "1s of C in butanal, bonded to 3 H and C; counted from free butanal's C bonded to 3 H and C; its sort is unchecked against measurements", "r²SCAN": -1.04, "HSE06": -1.05, "PBEsol": -1.07}], "agreement": {"margin": 0.1, "all methods": {"on_each_member's_sign": {"agree": 5, "disagree": 0}, "on_each_pair's_order": {"agree": 8, "disagree": 0, "too_close_to_tell": 2}}, "HSE06 against r²SCAN": {"on_each_member's_sign": {"agree": 5, "disagree": 0}, "on_each_pair's_order": {"agree": 8, "disagree": 0, "too_close_to_tell": 2}, "mean_difference": 0.012, "mean_absolute_difference_as_percent_of_the_mean_size": 2.3, "mean_absolute_difference_in_changes_between_members_as_percent_of_their_mean_size": 6.0}, "PBEsol against r²SCAN": {"on_each_member's_sign": {"agree": 5, "disagree": 0}, "on_each_pair's_order": {"agree": 8, "disagree": 0, "too_close_to_tell": 2}, "mean_difference": -0.05, "mean_absolute_difference_as_percent_of_the_mean_size": 7.2, "mean_absolute_difference_in_changes_between_members_as_percent_of_their_mean_size": 6.0}}}, {"quantity": "C 1s binding energy from the clean face's vacuum level, in eV", "methods_and_checks": ["Plane-wave PAW DFT in VASP 6.6.1, as the difference of total energies with and without a core hole, corrected on a surface for the hole's periodic images. Each functional takes the same structure, which r²SCAN+rVV10 in our DFT code relaxed, mostly from a learned potential's proposal. Each element's binding energies are tied to one measured line, so the functionals' agreement on their size shows little, and it's their changes between members that test them. The runs have a frozen core, and on our test molecules r²SCAN's 2p shifts of Al, Si, P and S were on average 6 to 7% larger than all-electron PySCF's, by up to 0.6 eV, and some metals' were off by as large a share or more. A small shift whose initial- and final-state parts nearly cancel can be off by a larger one. A member with unlike atoms of an element gives the sort that its note names. Unless the quantity names an element, that atom can be of another element from one member to the next, as the one that binds comes first. Outside metals each face has its own zero, its vacuum level, so a change of binding energy between faces includes that of their potentials, and spectra wouldn't show it as it stands. Members can differ in their site and coverage, and their own records have the known errors."], "members": [{"member": "α-cristobalite SiO₂(101) with 4.9 single silanols per nm²", "note": "1s of C in butanal (which has no bond to the surface), bonded to H, O and C; its own record has a doubt; its sort is unchecked against measurements. Its energy was slow to settle, probably as electrons drifted into a level that the hole pulls down, so every functional's value may include some or all of that transfer.", "HSE06": 294.18, "PBEsol": 293.84}, {"member": "hydroxylated anatase TiO₂(001), with 4.7 terminal OH per nm²", "note": "1s of C in butanal, bonded to H, O and C, and to O of the surface", "r²SCAN": 293.69, "HSE06": 293.88, "PBEsol": 293.57}, {"member": "hydroxylated monoclinic ZrO₂(-111), with 4.5 bridging OH per nm²", "note": "1s of C in butanal, bonded to H, O and C, and to O of the surface; its sort is unchecked against measurements", "r²SCAN": 292.32, "HSE06": 292.44, "PBEsol": 292.26}, {"member": "hydroxylated monoclinic HfO₂(-111), with 2.3 terminal OH and 2.3 bridging OH per nm²", "note": "1s of C in butanal, bonded to H, O and C, and to O of the surface; its sort is unchecked against measurements", "r²SCAN": 292.26, "HSE06": 292.35, "PBEsol": 292.21}]}, {"quantity": "shift from free butanal's C bonded to H, O and C, in eV", "methods_and_checks": ["Plane-wave PAW DFT in VASP 6.6.1, as the difference of total energies with and without a core hole, corrected on a surface for the hole's periodic images. Each functional takes the same structure, which r²SCAN+rVV10 in our DFT code relaxed, mostly from a learned potential's proposal. Each element's binding energies are tied to one measured line, so the functionals' agreement on their size shows little, and it's their changes between members that test them. The runs have a frozen core, and on our test molecules r²SCAN's 2p shifts of Al, Si, P and S were on average 6 to 7% larger than all-electron PySCF's, by up to 0.6 eV, and some metals' were off by as large a share or more. A small shift whose initial- and final-state parts nearly cancel can be off by a larger one. A member with unlike atoms of an element gives the sort that its note names. Unless the quantity names an element, that atom can be of another element from one member to the next, as the one that binds comes first. Outside metals each face has its own zero, its vacuum level, so a change of binding energy between faces includes that of their potentials, and spectra wouldn't show it as it stands. Members can differ in their site and coverage, and their own records have the known errors."], "members": [{"member": "α-cristobalite SiO₂(101) with 4.9 single silanols per nm²", "note": "1s of C in butanal (which has no bond to the surface), bonded to H, O and C; counted from free butanal's C bonded to H, O and C; its own record has a doubt; its sort is unchecked against measurements. Its energy was slow to settle, probably as electrons drifted into a level that the hole pulls down, so every functional's value may include some or all of that transfer.", "HSE06": 0.39, "PBEsol": 0.25}, {"member": "hydroxylated anatase TiO₂(001), with 4.7 terminal OH per nm²", "note": "1s of C in butanal, bonded to H, O and C, and to O of the surface; counted from free butanal's C bonded to H, O and C", "r²SCAN": 0.04, "HSE06": 0.09, "PBEsol": -0.02}, {"member": "hydroxylated monoclinic ZrO₂(-111), with 4.5 bridging OH per nm²", "note": "1s of C in butanal, bonded to H, O and C, and to O of the surface; counted from free butanal's C bonded to H, O and C; its sort is unchecked against measurements", "r²SCAN": -1.33, "HSE06": -1.34, "PBEsol": -1.33}, {"member": "hydroxylated monoclinic HfO₂(-111), with 2.3 terminal OH and 2.3 bridging OH per nm²", "note": "1s of C in butanal, bonded to H, O and C, and to O of the surface; counted from free butanal's C bonded to H, O and C; its sort is unchecked against measurements", "r²SCAN": -1.4, "HSE06": -1.43, "PBEsol": -1.38}]}, {"quantity": "shift from the substrate's own line, of a surface atom that the species has changed, in eV", "methods_and_checks": ["Plane-wave PAW DFT in VASP 6.6.1, as the difference of total energies with and without a core hole, corrected on a surface for the hole's periodic images. Each functional takes the same structure, which r²SCAN+rVV10 in our DFT code relaxed, mostly from a learned potential's proposal. Each element's binding energies are tied to one measured line, so the functionals' agreement on their size shows little, and it's their changes between members that test them. The runs have a frozen core, and on our test molecules r²SCAN's 2p shifts of Al, Si, P and S were on average 6 to 7% larger than all-electron PySCF's, by up to 0.6 eV, and some metals' were off by as large a share or more. A small shift whose initial- and final-state parts nearly cancel can be off by a larger one. A member with unlike atoms of an element gives the sort that its note names. Unless the quantity names an element, that atom can be of another element from one member to the next, as the one that binds comes first. Outside metals each face has its own zero, its vacuum level, so a change of binding energy between faces includes that of their potentials, and spectra wouldn't show it as it stands. Members can differ in their site and coverage, and their own records have the known errors."], "members": [{"member": "hydroxylated anatase TiO₂(001), with 4.7 terminal OH per nm²", "note": "2p3/2 of surface Ti bonded to 4 O, and to O of the species", "r²SCAN": -0.35, "HSE06": -0.44}, {"member": "hydroxylated monoclinic ZrO₂(-111), with 4.5 bridging OH per nm²", "note": "3d5/2 of surface Zr bonded to 6 O, and to O of the species; its sort is unchecked against measurements", "r²SCAN": -0.06, "HSE06": -0.06, "PBEsol": -0.07}, {"member": "hydroxylated monoclinic HfO₂(-111), with 2.3 terminal OH and 2.3 bridging OH per nm²", "note": "4f7/2 of surface Hf bonded to 5 O, and to O of the species; its sort is unchecked against measurements", "r²SCAN": -0.14, "HSE06": -0.12, "PBEsol": -0.15}]}]}